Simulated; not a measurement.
{"formula": "CoC4O4·4H2O", "space_group": "C2/c", "property": "altermagnetism and spin splitting", "method": {"name": "r²SCAN+U+rVV10 (U = 2.3 eV on Co)", "program": "dft", "known_error": "Its classing of a given order agreed with a second analysis for all 137 antiferromagnets in our tests, and r²SCAN overstated the largest splitting by 40% in the one metal that we set against photoemission (Yang et al., arXiv:2405.12575)."}, "notes": ["These values belong to the calculated collinear order, which may well not be the real one, and another order would have others.", "A mean splitting is over a k-mesh with points where symmetry allows no splitting, which in our tests made it typically 5% too low, and can hide most of a small one.", "The remaining notes are on the crystal's structure and ground state.", "In our tests on oxides, the gap in r²SCAN with a U missed measured ones by 0.5 eV on average, and was about as often too wide as too narrow.", "r²SCAN+U+rVV10 can choose the wrong magnetic order, or give one to a crystal that really has none."], "caution": "Some of these results are doubtful; see the notes after them.", "structure": {"cell": {"a": 8.705, "b": 13.461, "c": 6.577, "beta": 99.26}, "sites": [["Co", "4c", 0.25, 0.25, 0], ["H", "8f", 0.1012, 0.2498, 0.6089], ["H", "8f", 0.1374, 0.125, 0.2468], ["H", "8f", 0.1497, 0.0653, 0.0495], ["H", "8f", 0.2027, 0.1517, 0.6238], ["C", "8f", 0.0252, 0.425, 0.9968], ["C", "8f", 0.1168, 0.483, 0.5028], ["O", "8f", 0.0501, 0.3336, 0.9931], ["O", "8f", 0.1205, 0.1312, 0.0979], ["O", "8f", 0.1858, 0.2139, 0.6938], ["O", "8f", 0.2568, 0.4607, 0.5048]], "relaxed_in": "r²SCAN+U+rVV10 (U = 2.3 eV on Co)", "starting_structure": "a measured one from the Crystallography Open Database"}, "values": {"is_altermagnet": true, "largest_spin_moment_within_a_sphere_μB": 2.64, "wave_type": "d", "mean_splitting_in_the_top_1_eV_of_filled_states_eV": 0.058, "mean_splitting_in_the_bottom_1_eV_of_empty_states_eV": 0.011, "largest_splitting_in_those_filled_states_eV": 0.437, "is_clearly_below_other_sorts_of_order": false, "best_other_order_less_best_altermagnet_meV_per_magnetic_atom": -0.1}, "ground_state": {"method": "r²SCAN+U+rVV10", "program": "dft", "energy_above_hull_meV_per_atom": 148, "magnetic_order": "antiferromagnetic", "kind_of_order_is_decided_in_this_method": false}, "notes_on_the_results": {"notes": ["In the calculated order, spins are opposed in all of the Co–Co pairs at 5.02 Å and in all at 5.86 Å. The real crystal's pattern can be another.", "It is an altermagnet, of d-wave type. No translation or inversion takes one spin's atoms to the other's, but a twofold rotation does. So the two spins' bands are split, with a sign that changes across two surfaces through Γ. Of the orders that were searched, the best that isn't an altermagnet lies within 0.5 meV per Co of it, which is too close to rank. That compares the best order of each sort on the structure and k-points of the search's rougher runs, and so leaves out what each gains by relaxing. An order that alternates from cell to cell is no altermagnet. For each of the 5 distinct ways to double the cell, the one that is most like this order was also run, with no atom moved from this order's own relaxed structure. The lowest of those, which alternates across the (010) planes, lies within 0.5 meV per Co of it, which is too close to rank. The energy that is given for the best other order counts the lowest of the doubled cells too.", "The splittings leave out spin–orbit coupling, and are between each band and the same band of the other spin at its k-point. The largest splitting found in the top 1 eV of the filled states is 0.44 eV, between −0.55 and −0.11 eV from the valence top, at the zone-boundary point k = (0.5, 0.5, −0.5). Bands are paired in order of energy, which understates a splitting where they cross. Here k is in the reciprocal axes of the conventional cell.", "The remaining notes are on the crystal's structure and ground state.", "The magnetic order is undecided, since the lowest states are too close to rank with confidence.", "The gap depends on the order: in r²SCAN+U+rVV10 and on the same k-points, another state, with a net moment of 3.0 μB per formula unit, has a gap that is 0.09 eV narrower."]}, "run_times": {"this_property": ["r²SCAN+U+rVV10 single point, 6 runs (spin-polarised): from 38 s to 91 s (both of those: 84 atoms, 32 k-points) on 16 vCPUs (AMD EPYC), summing to 6.1 min."]}}